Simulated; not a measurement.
{"material": "amorphous SiO₂/largely crystalline HfO₂ with an oxide layer of 75% Al and 25% Ba", "family": "dipole layers between amorphous silica and largely crystalline hafnia", "design": {"dopant": "Ba", "codopant": "Al", "share": 75}, "added_cations_1e14_per_cm2": {"Al": 5.44, "Ba": 1.81}, "method": "Learned potentials made this structure. NEP89 quenched the two films, and PET-MAD relaxed them, and then, with every mass set to 25 u, melted the middle of the stack at 5000 K, held it at 3200 K for 4.5 ps, cooled it to 1400 K in 9 ps and then to 100 K, and relaxed it. r²SCAN at 500 eV (PAW, Γ point, dipole correction) then relaxed it for up to 12 steps, towards 0.12 eV/Å. Atoms tagged 0 stayed where the potentials put them, and those tagged 2 moved as one body. The undoped stacks' and crystalline oxides' values were calculated beforehand in the DFT code, with the same PAW files. A threshold shift is the vacuum step of a blank, which is the same stack with a layer of HfO₂, less this stack's.", "check_against_measurements": "This method missed its check: for six elements, differences between mean shifts were 0.32 V off, where 0.25 was allowed and predicting no change gives 0.44. That supports a large change's direction, and not its size. The other quantities are unchecked. Measured with Al alone, in other stacks: +40 mV for each 10¹⁴/cm² (Suarez-Segovia et al., IEEE Electron Device Letters), and +0.12 V for 0.56 nm of its oxide (Zheng et al., IEEE Transactions on Electron Devices, 2022). No measured shift was compared for Ba.", "limits": "There is no silicon channel, gate metal or fixed charge, and the layer was put at the interface by hand. The potentials have no explicit long-range electrostatics. PET-MAD's energies favour large dipoles more than r²SCAN's do, so it probably exaggerates differences between layers. The slab's free faces can set its gap. The melt's height is fixed by an assumed volume for each oxide, which the added thickness mostly repeats.", "note": "This is one small glass. Its step scatters from glass to glass by 0.6 to 1.2 V, depending on the layer, so only the mean of many is a prediction. A state's shares are as the DFT code divides it among the atoms, and another division would give other shares.", "zero_of_the_shifts": "The blank only adds HfO₂ to HfO₂, which should shift nothing, yet its vacuum step lies 0.26 ± 0.05 V from that of the stack with no layer, for an unknown cause. So the zero of these shifts is unsure by about that much, and those from the blank were mostly more negative than the measured ones.", "threshold_shift_of_all_cells_V": {"mean": -0.43, "standard_error": 0.08, "cells": 127, "mean_from_the_stack_with_no_layer": -0.165}, "r2SCAN": {"vacuum_step_hafnia_less_silica_eV": -1.128, "slab_gap_eV": 3.919, "highest_filled_state_shares": {"O": 0.94, "Si": 0.05, "Hf": 0.0, "Al": 0.0, "Ba": 0.01}, "lowest_empty_state_shares": {"O": 0.42, "Si": 0.0, "Hf": 0.57, "Al": 0.0, "Ba": 0.0}, "threshold_shift_V": -0.562, "largest_force_left_eV_per_angstrom": 0.118, "dopants": {"Al": {"effective_coordination_number": 3.93, "oxygen_bond_angstrom": 1.763, "share_of_its_oxygens_on_Si": 0.48, "share_of_its_oxygens_on_Hf": 0.57}, "Ba": {"effective_coordination_number": 6.15, "oxygen_bond_angstrom": 2.812, "share_of_its_oxygens_on_Si": 0.79, "share_of_its_oxygens_on_Hf": 0.21}}, "Si_O_Si_bridges": 39, "oxygens_on_one_Si": 18, "O_O_bonds": 0}, "structure_from_the_learned_potentials": {"cell_angstrom": [10.5, 10.5, 28.0], "elements": "O O O O O O O O O Si O O Si Si O Si Si Si O O O O O O O Si O O O O O Si O O O O O O O O O O Si Si Si O Si O O O Si O O O Si Si O O Si Si Si O Si O Si Si O O Si O Si Si O Hf O O O O O O O Hf Hf O O O Hf Hf O Hf O O O Hf Hf O Hf O O O Hf O O O O O O Hf O O O O Hf O O Hf O Hf Hf O O O O Hf O Hf O O O O O Hf O Hf Hf O Hf Hf O Hf O Hf O O Al O O O Ba Ba Al O Al O O O Al O O Al Al O O", "tags": "1001000100101011101011011101100011011110001100100000001011101111101100002221211212211121211222111111121212112122211111221221121112222212212221221111111111111111111", "positions_angstrom": [[3.623, 1.393, 10.082], [7.977, 2.748, 6.702], [0.426, 9.484, 7.284], [6.421, 7.659, 12.52], [2.584, 2.646, 5.574], [4.185, 0.449, 6.036], [9.515, 9.741, 5.098], [1.636, 5.794, 9.778], [2.039, 4.202, 7.601], [7.746, 1.691, 7.898], [8.107, 0.875, 11.722], [6.371, 1.012, 7.441], [2.227, 0.864, 9.341], [0.568, 9.525, 5.658], [3.895, 2.398, 12.545], [5.24, 5.011, 9.517], [1.097, 5.051, 11.129], [9.56, 9.828, 8.072], [6.174, 0.074, 10.042], [1.297, 8.131, 5.16], [8.636, 6.3, 9.886], [1.956, 9.898, 9.82], [8.597, 4.931, 5.46], [0.455, 9.663, 16.774], [7.663, 2.18, 9.425], [0.786, 2.677, 11.223], [0.085, 3.268, 6.072], [7.889, 9.234, 16.865], [5.634, 5.965, 10.779], [8.351, 9.051, 7.317], [9.152, 0.88, 7.902], [5.559, 10.349, 6.694], [2.033, 3.756, 11.49], [0.83, 6.039, 12.39], [2.138, 6.81, 7.336], [1.028, 1.876, 9.864], [9.565, 9.042, 9.509], [6.0, 2.324, 11.297], [10.272, 4.014, 10.906], [9.245, 4.48, 8.044], [2.243, 1.184, 7.727], [7.773, 6.522, 7.412], [0.206, 8.911, 18.224], [5.125, 7.3, 11.658], [9.147, 3.828, 6.536], [1.614, 5.299, 5.278], [4.388, 2.455, 11.001], [8.038, 7.598, 5.075], [1.598, 0.23, 5.325], [6.657, 4.666, 8.671], [1.607, 3.85, 6.082], [4.051, 5.562, 8.594], [10.165, 6.702, 6.44], [6.602, 9.758, 5.554], [7.033, 1.291, 10.627], [1.216, 6.734, 6.001], [0.463, 1.713, 12.45], [2.485, 8.777, 14.439], [5.721, 9.14, 9.467], [2.69, 1.112, 6.157], [4.691, 1.794, 13.801], [3.901, 7.085, 12.673], [8.533, 7.958, 10.19], [4.695, 8.404, 10.497], [8.609, 5.882, 15.517], [8.066, 5.465, 8.592], [4.429, 3.804, 10.154], [7.059, 8.238, 9.615], [8.619, 6.443, 6.039], [5.19, 9.317, 7.926], [2.451, 5.576, 8.349], [8.099, 9.102, 5.705], [5.513, 3.92, 21.108], [4.044, 7.421, 22.495], [2.748, 2.174, 22.87], [2.937, 7.231, 17.18], [5.19, 9.17, 22.921], [7.113, 5.751, 19.313], [8.564, 6.829, 14.192], [8.043, 3.922, 20.918], [1.81, 3.962, 17.174], [6.63, 5.67, 21.399], [1.379, 2.174, 21.395], [1.41, 2.075, 19.146], [8.053, 6.351, 16.936], [1.65, 5.548, 19.169], [1.38, 9.172, 21.393], [1.325, 6.023, 17.099], [10.441, 2.17, 22.922], [2.984, 0.303, 18.912], [4.383, 5.335, 18.902], [2.749, 9.175, 22.868], [2.747, 5.677, 22.869], [4.043, 0.421, 22.498], [7.527, 3.94, 18.588], [4.039, 2.189, 18.535], [3.002, 4.006, 18.894], [5.988, 0.352, 17.161], [7.718, 4.59, 15.04], [2.11, 5.947, 15.047], [1.938, 10.38, 15.29], [2.794, 7.422, 20.911], [9.18, 1.122, 17.41], [5.188, 5.67, 22.92], [8.924, 8.083, 11.745], [7.998, 5.674, 22.874], [7.048, 2.104, 19.272], [4.722, 1.754, 16.691], [0.263, 3.923, 21.109], [6.843, 9.187, 19.365], [0.264, 7.423, 21.108], [10.442, 9.172, 22.921], [9.294, 7.422, 22.501], [8.024, 9.604, 14.111], [6.115, 3.53, 17.153], [4.124, 7.336, 18.765], [9.318, 9.28, 18.977], [9.277, 10.41, 15.647], [4.042, 3.92, 22.499], [8.044, 0.422, 20.916], [10.487, 7.342, 17.92], [8.0, 2.174, 22.875], [8.045, 7.421, 20.916], [0.28, 2.546, 17.514], [9.376, 3.835, 17.948], [6.631, 2.173, 21.4], [1.442, 9.374, 19.179], [3.61, 1.116, 14.796], [5.068, 5.711, 15.204], [2.793, 0.423, 20.912], [5.515, 0.423, 21.108], [9.296, 0.421, 22.499], [0.265, 0.422, 21.104], [1.379, 5.674, 21.395], [3.854, 7.193, 14.746], [5.19, 2.171, 22.925], [6.631, 9.172, 21.398], [7.804, 0.284, 18.684], [5.517, 7.421, 21.107], [9.293, 3.922, 22.502], [7.999, 9.175, 22.873], [7.845, 7.55, 18.572], [2.791, 3.923, 20.914], [10.441, 5.673, 22.923], [6.081, 9.062, 16.65], [0.606, 1.803, 15.633], [2.958, 0.504, 16.967], [10.242, 5.684, 15.666], [8.132, 4.73, 12.345], [1.263, 8.852, 11.903], [7.612, 0.65, 13.372], [5.913, 0.821, 13.517], [10.346, 2.207, 14.037], [4.151, 9.316, 19.084], [10.353, 3.924, 13.773], [5.259, 2.896, 14.9], [6.046, 4.377, 15.579], [5.086, 8.637, 15.344], [8.697, 1.568, 14.437], [0.739, 5.378, 14.118], [7.925, 8.112, 13.214], [5.856, 7.658, 17.782], [0.206, 10.21, 14.261]]}, "structure_after_r2SCAN": {"cell_angstrom": [10.5, 10.5, 28.0], "elements": "O O O O O O O O O Si O O Si Si O Si Si Si O O O O O O O Si O O O O O Si O O O O O O O O O O Si Si Si O Si O O O Si O O O Si Si O O Si Si Si O Si O Si Si O O Si O Si Si O Hf O O O O O O O Hf Hf O O O Hf Hf O Hf O O O Hf Hf O Hf O O O Hf O O O O O O Hf O O O O Hf O O Hf O Hf Hf O O O O Hf O Hf O O O O O Hf O Hf Hf O Hf Hf O Hf O Hf O O Al O O O Ba Ba Al O Al O O O Al O O Al Al O O", "tags": "1001000100101011101011011101100011011110001100100000001011101111101100002221211212211121211222111111121212112122211111221221121112222212212221221111111111111111111", "positions_angstrom": [[3.69, 1.272, 9.988], [7.977, 2.748, 6.702], [0.426, 9.484, 7.284], [6.302, 7.652, 12.47], [2.584, 2.646, 5.574], [4.185, 0.449, 6.036], [9.515, 9.741, 5.098], [1.612, 5.761, 9.764], [2.039, 4.202, 7.601], [7.746, 1.691, 7.898], [8.111, 0.88, 11.714], [6.371, 1.012, 7.441], [2.247, 0.79, 9.315], [0.568, 9.525, 5.658], [3.827, 2.262, 12.426], [5.225, 4.958, 9.494], [1.036, 4.993, 11.085], [9.56, 9.828, 8.072], [6.189, 0.013, 10.065], [1.297, 8.131, 5.16], [8.651, 6.287, 9.88], [1.941, 9.821, 9.749], [8.597, 4.931, 5.46], [0.371, 9.467, 16.665], [7.651, 2.164, 9.426], [0.797, 2.616, 11.213], [0.085, 3.268, 6.072], [7.819, 8.993, 16.743], [5.601, 5.876, 10.781], [8.351, 9.051, 7.317], [9.152, 0.88, 7.902], [5.559, 10.349, 6.694], [2.001, 3.739, 11.507], [0.688, 5.968, 12.332], [2.138, 6.81, 7.336], [1.094, 1.825, 9.867], [9.538, 9.027, 9.506], [5.999, 2.315, 11.27], [10.255, 3.914, 10.832], [9.245, 4.48, 8.044], [2.243, 1.184, 7.727], [7.773, 6.522, 7.412], [0.101, 8.723, 18.111], [5.046, 7.225, 11.6], [9.147, 3.828, 6.536], [1.614, 5.299, 5.278], [4.39, 2.37, 10.911], [8.038, 7.598, 5.075], [1.598, 0.23, 5.325], [6.657, 4.666, 8.671], [1.607, 3.85, 6.082], [4.051, 5.562, 8.594], [10.165, 6.702, 6.44], [6.602, 9.758, 5.554], [7.026, 1.258, 10.616], [1.216, 6.734, 6.001], [0.467, 1.617, 12.415], [2.384, 8.595, 14.31], [5.702, 9.098, 9.46], [2.69, 1.112, 6.157], [4.595, 1.624, 13.683], [3.801, 6.934, 12.567], [8.5, 7.938, 10.175], [4.649, 8.33, 10.433], [8.479, 5.69, 15.408], [8.066, 5.465, 8.592], [4.405, 3.708, 10.054], [7.032, 8.181, 9.577], [8.619, 6.443, 6.039], [5.19, 9.317, 7.926], [2.451, 5.576, 8.349], [8.099, 9.102, 5.705], [5.407, 3.731, 20.97], [3.937, 7.231, 22.357], [2.642, 1.984, 22.732], [2.823, 7.06, 17.076], [5.084, 8.981, 22.782], [6.998, 5.566, 19.191], [8.4, 6.675, 14.114], [7.937, 3.732, 20.78], [1.697, 3.79, 17.049], [6.524, 5.481, 21.26], [1.273, 1.984, 21.257], [1.308, 1.885, 19.013], [7.912, 6.082, 16.846], [1.538, 5.354, 19.042], [1.274, 8.983, 21.255], [1.209, 5.847, 16.991], [10.335, 1.981, 22.784], [2.901, 0.098, 18.78], [4.281, 5.143, 18.786], [2.643, 8.986, 22.729], [2.641, 5.487, 22.731], [3.937, 0.231, 22.36], [7.426, 3.767, 18.459], [3.933, 1.995, 18.379], [2.902, 3.815, 18.759], [5.933, 0.156, 17.022], [7.609, 4.393, 14.894], [1.996, 5.792, 14.953], [1.858, 10.186, 15.182], [2.687, 7.233, 20.772], [9.095, 0.934, 17.302], [5.082, 5.48, 22.782], [8.842, 8.066, 11.734], [7.892, 5.484, 22.736], [6.95, 1.928, 19.14], [4.651, 1.543, 16.56], [0.157, 3.733, 20.97], [6.748, 9.002, 19.225], [0.158, 7.233, 20.969], [10.336, 8.983, 22.782], [9.188, 7.232, 22.362], [7.902, 9.484, 14.064], [6.019, 3.334, 17.023], [4.043, 7.144, 18.636], [9.226, 9.108, 18.869], [9.2, 10.221, 15.56], [3.936, 3.73, 22.36], [7.937, 0.232, 20.778], [10.352, 7.154, 17.816], [7.894, 1.984, 22.737], [7.939, 7.231, 20.778], [0.18, 2.367, 17.402], [9.286, 3.654, 17.851], [6.525, 1.983, 21.262], [1.347, 9.182, 19.05], [3.507, 0.921, 14.642], [4.948, 5.512, 15.078], [2.687, 0.233, 20.774], [5.409, 0.233, 20.97], [9.19, 0.231, 22.361], [0.158, 0.232, 20.966], [1.272, 5.484, 21.256], [3.748, 7.017, 14.64], [5.084, 1.982, 22.787], [6.525, 8.982, 21.26], [7.708, 0.105, 18.574], [5.411, 7.232, 20.969], [9.187, 3.732, 22.364], [7.893, 8.985, 22.735], [7.76, 7.358, 18.452], [2.685, 3.733, 20.776], [10.334, 5.483, 22.785], [6.014, 8.862, 16.522], [0.556, 1.623, 15.532], [2.944, 0.235, 16.83], [10.115, 5.544, 15.556], [8.047, 4.547, 12.23], [1.154, 8.772, 11.83], [7.546, 0.533, 13.32], [5.838, 0.684, 13.376], [10.271, 2.08, 13.973], [4.065, 9.122, 18.988], [10.253, 3.792, 13.691], [5.146, 2.716, 14.789], [5.94, 4.19, 15.46], [4.991, 8.444, 15.236], [8.636, 1.423, 14.393], [0.619, 5.257, 14.027], [7.814, 7.996, 13.17], [5.767, 7.465, 17.652], [0.108, 10.012, 14.159]]}, "run_times": ["melt and quench of 2 cells with the learned potential PET-MAD, 64 runs (163 atoms): 2,420 to 5,878 s each on 4 vCPUs (AMD EPYC, Intel Xeon).", "r²SCAN relaxation, 127 runs (163 atoms): 106 to 1,000 s each on 16 vCPUs (AMD EPYC, Intel Xeon).", "HSE06 single point, 4 runs (163 atoms): 404 to 1,352 s each on 16 vCPUs (AMD EPYC, Intel Xeon)."]}